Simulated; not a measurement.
{"formula": "Te2Se", "space_group": "R3m", "property": "spontaneous polarisation and its reversal", "method": {"name": "r²SCAN+rVV10, with a search for a non-polar structure from which the Berry phase could be followed, at 0 K", "program": "The DFT code, with our own scripts for that search", "known_error": "The error of these figures isn't known, since our tests against measurement counted no such run."}, "notes": ["Of two far references that were found, DFT was given only the one that a learned potential, PET-OMat, chose after relaxing each itself. No value here is the potential's.", "References were sought only in the crystal's primitive cell. An antipolar order that needs a larger cell wasn't tried, and could lie far lower, even below the crystal.", "The search can miss a real ferroelectric, as in our tests it did NaNO₂, which reverses by turning its groups.", "The values leave out spin–orbit coupling.", "The remaining notes are on the crystal's structure and ground state.", "Without spin–orbit coupling, a narrow gap in r²SCAN+rVV10 of a compound of Sb, Te, Hg or Tl can be too wide as well as too narrow.", "With spin–orbit coupling a gap in r²SCAN+rVV10 is usually too narrow, so it needn't be nearer the real one than the gap without."], "caution": "Some of these results are doubtful; see the notes after them.", "structure": {"cell": {"a": 4.064, "c": 19.471}, "sites": [["Te", "3a", 0, 0, 0], ["Te", "3a", 0, 0, 0.237], ["Se", "3a", 0, 0, 0.4878]], "relaxed_in": "r²SCAN+rVV10", "starting_structure": "a calculated one from the Open Quantum Materials Database"}, "values": {"spontaneous_polarisation_μC_per_cm2": null, "switching_barrier_upper_bound_meV_per_atom": null, "polar_well_depth_upper_bound_meV_per_atom": null, "ideal_switching_field_upper_bound_MV_per_cm": null}, "ground_state": {"method": "r²SCAN+rVV10", "program": "dft", "energy_above_hull_meV_per_atom": 61, "magnetic_order": "none"}, "notes_on_the_results": {"notes": ["This run failed a check, so its figures are only in these notes, as calculated, and aren't given as values. The non-polar structure that was found is so distant that, without a firm path to it, it says little of the polar well.", "No polarisation or barrier is given. The reference is a non-polar structure halfway to the reversed crystal, but it has no gap, or one under 0.15 eV, in r²SCAN+rVV10 (whose gaps are usually too narrow). Each atom is taken straight to a nearby place of its kind in the reversed copy, so routes on which a group turns far, and most on which layers slide, aren't tried.", "Relaxed with its symmetry held, the reference has space group C2/m, and came out 19.8 meV per atom above the crystal.", "With its own axes and origin, it has a = 7.24 Å, b = 4.282 Å, c = 5.552 Å and beta = 92.28°, with Te at 4i (0.3528, 0, 0.6666) and Se at 2a (0, 0, 0).", "The search found only far references, which take a large shear, or a shift of over 1.2 Å for some atom or 0.56 Å as a root mean square. A real crystal may well not switch by so long a route.", "The remaining notes are on the crystal's structure and ground state.", "The crystal lies 61 meV per atom above another structure of this formula, one from our own calculations in space group C2, whose strongest bonds, judged by their lengths, form chains."]}, "run_times": {"this_property": ["The learned potential PET-OMat, screening of polarisation-switching paths (3 atoms, 2 paths): 13 s on 4 vCPUs (AMD EPYC).", "r²SCAN+rVV10 relaxation (3 atoms, 192 k-points, 16 steps): 16 s on 4 vCPUs (Intel Xeon).", "r²SCAN+rVV10 relaxation, 2 runs (3 atoms, 10 steps): 11 s (486 k-points) and 2.5 min (2,430 k-points) on 16 vCPUs (Intel Xeon).", "Together these used 46 vCPU-minutes."]}}